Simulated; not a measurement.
{"formula": "Sc3Zr2", "space_group": "C2/m", "property": "magnetic ground state among collinear orders", "method": {"name": "r²SCAN", "program": "dft", "known_error": "On metals with no moment on V to Ni or in an f shell in our tests, it told rightly whether a magnet has a net moment or is an antiferromagnet in 4 of 7, gave moments to 7 of 18 that have no magnetic order, and made weak magnets' moments several times too large. Its competing phases and elements may have used any of our builds. Put on one zero, their energies agreed within 0.13 meV per atom in nine of ten, but about one magnetic run in fifty ended in another state."}, "notes": ["The moments are spins alone, and a site's is that within a sphere whose radius is about 0.4 of its atom's shortest bond.", "A label such as Sc1 counts that element's sites, in the structure's order.", "r²SCAN can give a metal moments that are too large, or that the real one lacks, and can choose the wrong order."], "caution": "Some of these results are doubtful; see the notes after them.", "values": {"magnetic_order": "ferromagnetic", "kind_of_order_is_decided_in_this_method": false, "net_moment_μB_per_formula_unit": 1.37, "magnetisation_T": 0.13, "site_moments_μB": {"Sc1": 0.33, "Sc2": 0.12, "Sc3": 0.31, "Zr2": 0.03}, "spin_polarisation_at_fermi_level_percent": -2, "list_of_orders": [{"order": "parallel spins", "energy_meV_per_magnetic_atom": 0}, {"order": "the ground state's order", "energy_meV_per_magnetic_atom": 1.1}, {"order": "spins opposed in none of the Sc1–Sc1 pairs at 3.20 Å, none at 3.25 Å and all of the Sc3–Sc3 pairs at 3.56 Å", "energy_meV_per_magnetic_atom": 9.5}]}, "structure": {"cell": {"a": 15.475, "b": 3.204, "c": 10.317, "beta": 108.88}, "sites": [["Sc", "4i", 0.0614, 0, 0.1608], ["Sc", "4i", 0.2457, 0, 0.7473], ["Sc", "4i", 0.3579, 0, 0.0678], ["Zr", "4i", 0.0478, 0, 0.6422], ["Zr", "4i", 0.35, 0, 0.5356]], "relaxed_in": "r²SCAN", "starting_structure": "a calculated one from the Alexandria database"}, "ground_state": {"method": "r²SCAN", "program": "dft", "energy_above_hull_meV_per_atom": 36}, "notes_on_the_results": {"notes": ["By their coarse meshes of k-points, the list's energies can be several meV off.", "The polarisation is averaged over about 0.1 eV, and is negative since it favours the minority spin.", "Another structure of this formula, one built by analogy with a form of Sc₃Hf₂, in space group C2/c, lies 17 meV per atom below the crystal.", "The magnetic order is undecided, since the lowest states are too close to rank with confidence. One of them has opposed spins and no net moment, and the values are for another.", "This is the lowest state found from 23 collinear starts. The list's distances and energies, per magnetic atom, are from rougher runs with fewer k-points, on the structure relaxed from parallel spins. With the full k-points, and relaxed only where that promised a gain, the best other state lies 0.9 meV per magnetic atom higher. The list leaves out further states, from +11.0 up. The atoms that count as magnetic here are 2/3 of the Sc."]}}